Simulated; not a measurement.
{"formula": "MoNi4Pt5", "space_group": "P4/mmm", "property": "altermagnetism and spin splitting", "method": {"name": "r²SCAN", "program": "dft", "known_error": "Its classing of a given order agreed with a second analysis for all 137 antiferromagnets in our tests, so it is as sure as the calculated order and structure."}, "notes": ["These values belong to the calculated collinear order, which may well not be the real one, and another order would have others.", "The values leave out spin–orbit coupling.", "The remaining notes are on the crystal's structure and ground state.", "r²SCAN can give a metal moments that are too large, or that the real one lacks, and can choose the wrong order."], "caution": "The crystal's structure or ground state is in some doubt; see the notes after the results.", "structure": {"cell": {"a": 2.72, "c": 18.28}, "sites": [["Mo", "1a", 0, 0, 0], ["Ni", "2g", 0, 0, 0.2096], ["Ni", "2g", 0, 0, 0.4025], ["Pt", "1d", 0.5, 0.5, 0.5], ["Pt", "2h", 0.5, 0.5, 0.1079], ["Pt", "2h", 0.5, 0.5, 0.3059]], "relaxed_in": "r²SCAN", "starting_structure": "a calculated one from the Alexandria database"}, "values": {"is_altermagnet": false, "largest_spin_moment_within_a_sphere_μB": 0.98}, "ground_state": {"method": "r²SCAN", "program": "dft", "energy_above_hull_meV_per_atom": 32, "magnetic_order": "antiferromagnetic", "kind_of_order_is_decided_in_this_method": false}, "notes_on_the_results": {"notes": ["In the calculated order, spins are parallel out to 7.59 Å, and opposed in all of the Ni1–Ni1 pairs at 7.66 Å and in none at 7.69 Å. An element's sites are numbered as they come in the structure. The real crystal's pattern can be another.", "It isn't an altermagnet, since a translation takes one spin's atoms to the other's, which makes the two spins' bands the same at every k-point. None of the orders that were searched is one.", "The remaining notes are on the crystal's structure and ground state.", "The magnetic order is undecided, since the lowest states are too close to rank with confidence."]}}